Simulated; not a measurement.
{"subject": "A step of wet etching: the Si–H bond of Si(SiH₃)(OH)₂–H, attacked in water by water, helped by H₃PO₄, with 3 further water molecules", "context": "The cluster is a free molecule that stands for one site of silicon, with no lattice to hold it. The etchant is met in hot phosphoric acid. Clusters and etchants are crossed systematically, so this needn't be a workable etch, and one step's rate isn't a film's etch rate.", "cluster_smiles": "O[Si:1](O)([SiH3])[H:2]", "etchant_smiles": "[OH2:3].OP(O)(O)=O", "numbered_atoms": "1 is the centre, 2 leaves it, and 3 or an atom like it attacks. Protons on N, O, S and halogens are free to move, so the names are of the starting forms.", "total_charge": 0, "method": {"search": "A learned potential (OrbMol-v2), with a correction for the solvent that we fitted to DFT, searched at random for the complexes, intermediates and saddles, with protons passing directly or by way of the other molecules. It kept only paths on which the named etchant breaks the named bond, though a water may bind the centre too, and which leave the cluster's other bonds whole. So an attack by another of the molecules, on another bond or on a capping group may be faster. Most of that search ran on a quicker network that we taught to copy the potential, which then refined the lowest. All structures are closed shells, so no path by way of radicals, or of the solid's own electrons and holes, was searched.", "structures_and_vibrations": "B3LYP-D4 in PySCF, in a C-PCM continuum of water with SMD's radii (but at least 2 Å for metals), then converged the lowest candidates, followed each saddle downhill to both its ends by relaxations in short steps, and gave the vibrations, by differences of its forces. Its basis is def2-SVP on H to F, and def2-TZVP on heavier atoms without the main groups' f functions, with diffuse functions on N, chalcogens and halogens. Every structure, vibration and energy here is from DFT or beyond. ", "energies": "Final energies are single points by PySCF, in the def2-TZVPD basis with density fitting, in SMD's continuum of water at 25 °C, with SMD18's radii for Br and I and at least 2 Å for each metal. Elements past Kr have def2's scalar-relativistic core potentials, and there is no other relativity, no spin–orbit coupling and no counterpoise correction. The second continuum is C-PCM, with 1.2 times the van der Waals radii (1.32 Å for H, and at least 2.4 Å for metals) and no surface tensions. The values in a vacuum are on the same structures. There most ions with two or more negative charges don't bind their last electrons, which only the basis holds in. CCSD(T) is a composite estimate of its basis limit in a vacuum, with ωB97M-V's solvation energy added: Hartree–Fock in quadruple zeta, MP2's correlation extrapolated from triple and quadruple zeta (both by PySCF), and Psi4's DLPNO-CCSD(T) less its local MP2 in triple zeta, with its normal cut-offs, but for a tight one on pairs and looser ones on triples. The bases are jun-cc-pV(n+d)Z for H, B to F and Al to Cl, cc-pwCVnZ for the d block, and aug-cc-pwCVnZ less its highest diffuse shell for the heavier p block, with core potentials from Cu on. The d block's outer cores and the heavier p block's d shells are correlated, and other cores are frozen. On 14 small reactions of ours, the local approximation was 0.014 eV (0.6% of their mean size) from canonical CCSD(T) on average, and at most 0.04 eV (3%), and bound every complex a little too weakly.", "charges_and_bond_orders": "Charges, Wiberg's bond orders (both in intrinsic atomic orbitals) and frontier levels are ωB97M-V's in SMD. Atoms are numbered by their lines in that point's own structure, and angles are in degrees.", "free_energies": "A free energy adds to each method's energy the zero-point and thermal terms of a rigid rotor and harmonic oscillator, with Grimme's free-rotor entropy for soft modes, at 1 mol/L. Each state is the lowest arrangement that was found for it, with no symmetry number or entropy of conformers, so values are for one bond. Changes of conformer and of hydrogen bonds, the moves of protons away from an intermediate's centre or within the reactants' and products' complexes, and a metal's uptake of water are all taken to be fast.", "barriers_and_rates": "The barrier is the largest rise in free energy along the path, from the separate reactants, their complex, or any intermediate that is reached before that rise's top. B3LYP-D4, with estimated thermal terms, judges which minima off the path are so reached. But where such a minimum seemed deep enough to raise the barrier, and its way in lay within about 30 kJ/mol of that top, ωB97M-V at 25 °C settles it for all methods. Every method's barrier is along the path that is lowest by ωB97M-V, which needn't be its own lowest. Rates are Eyring's, with no tunnelling or recrossing. The continuum is that of pure water at 25 °C at every temperature, which is a rough stand-in for a hot or concentrated bath, and its own entropy is counted in the energy. Bringing molecules together costs a gas's entropy here, so a barrier from the separate reactants probably grows too fast with temperature, by roughly 15 kJ/mol in 100 K, and these rates give no reliable activation energy."}, "known_errors": "These calculations missed their check against measurements, in every method. On 31 measured rates of molecules in water, ωB97M-V's barriers are 13 kJ/mol (17%) off on average, which is over a hundredfold in rate. It orders 49 of 53 clearly different pairs of molecules' rates rightly, but its differences are about as far off as the measured ones are large. Against 19 etch rates of Si, Ge and their compounds, each taken as one site's barrier, it's 27 kJ/mol (30%) off, and orders only 16 of 21 clear pairs rightly, so it doesn't predict selectivities. Its 22 activation energies are 30 kJ/mol (51%) too low on average. No molecule tested an oxidation, fluoride's attack on Si, or any bond of Si or Ge but Si–O, and nothing tested HfO₂, ZrO₂, a low-k film or any III–V compound but AlN. For Si–Si and Si–H bonds, ωB97M-V's barriers are 4 kJ/mol (5%) off on average against five etch rates of silicon, in baths with no oxidant. Water's own path also runs in such a bath, so a barrier above water's doesn't mean that this etchant slows the step. In our own tests, three new searches in place of the one, with an earlier and less thorough way of following them up, moved 102 barriers by 4 kJ/mol (6%) on average, 13 of them by over 10, and by at most 26. Converging and vibrating the structures again in a triple-zeta basis on every atom moved 21 smaller cases' barriers by 1.2 kJ/mol (1.4%) on average, and by at most 4. The forces leave out the grid's response. Adding it, on a finer grid, moved 34 structures' free energies by 0.3 kJ/mol on average (0.4% of a typical barrier), and by at most 3.", "separate_reactants": {"about": "The zero of every level is the cluster alone at 1 mol/L, and the etchant together with its waters at 1 mol/L, each in the continuum.", "cluster": {"centre": "Si2", "centre's_charge": 1.24, "centre's_neighbours": [{"atoms": "Si2–H6", "group": "H, which leaves", "length_ang": 1.486, "bond_order": 0.87, "charge": -0.21}, {"atoms": "Si2–O1", "group": "OH", "length_ang": 1.658, "bond_order": 0.75, "charge": -0.92, "hydrogen_bonds_accepted": 0, "angle_from_the_leaving_atom": 109}, {"atoms": "Si2–O3", "group": "OH", "length_ang": 1.658, "bond_order": 0.75, "charge": -0.92, "hydrogen_bonds_accepted": 0, "angle_from_the_leaving_atom": 109}, {"atoms": "Si2–Si4", "group": "SiH₃", "length_ang": 2.342, "bond_order": 0.96, "charge": 0.35, "angle_from_the_leaving_atom": 115}], "highest_filled_eV": -10.141, "lowest_empty_eV": 0.832}, "etchant_with_its_waters": {"molecules": "H₃PO₄ + 4 H₂O", "highest_filled_eV": -11.133}}, "mechanism": "associative: the centre takes a new group, and the bond breaks afterwards", "lowest_path_found": [{"point": "the reactants' complex", "molecules": "H₃PO₄ + Si₂H₆O₂ + 4 H₂O", "free_energy_at_25_C_kJ_per_mol": {"ωB97M-V": 15.9, "PBE0-D3(BJ)": 6.4, "r²SCAN-D4": 4.3, "LC-ωPBE-D3(BJ)": 14.6, "ωB97M-V in C-PCM": 10.3}, "energy_without_thermal_terms_by_ωB97M-V_kJ_per_mol": -50.2, "centre": "Si2", "centre's_charge": 1.22, "centre's_neighbours": [{"atoms": "Si2–H5", "group": "H, which leaves", "length_ang": 1.481, "bond_order": 0.89, "charge": -0.18}, {"atoms": "Si2–O1", "group": "OH", "length_ang": 1.659, "bond_order": 0.74, "charge": -0.9, "hydrogen_bonds_accepted": 1, "angle_from_the_leaving_atom": 105}, {"atoms": "Si2–O3", "group": "OH", "length_ang": 1.662, "bond_order": 0.74, "charge": -0.89, "hydrogen_bonds_accepted": 1, "angle_from_the_leaving_atom": 109}, {"atoms": "Si2–Si4", "group": "SiH₃", "length_ang": 2.354, "bond_order": 0.93, "charge": 0.31, "angle_from_the_leaving_atom": 114}]}, {"point": "saddle 1", "what": "Between the two ends of its descents, Si2–O6 forms and H27 moves from O6 to O13.", "unstable_mode_per_cm": "283i", "that_mode_mostly_changes": ["O6–H27", "O13–H27"], "free_energy_at_25_C_kJ_per_mol": {"ωB97M-V": 85.3, "PBE0-D3(BJ)": 77.1, "r²SCAN-D4": 71.2, "LC-ωPBE-D3(BJ)": 81.9, "ωB97M-V in C-PCM": 90.8}, "energy_without_thermal_terms_by_ωB97M-V_kJ_per_mol": 24.0, "note": "By ωB97M-V, with the thermal terms, it lies under a neighbouring minimum, and so is no barrier from that side.", "centre": "Si2", "centre's_charge": 1.23, "centre's_neighbours": [{"atoms": "Si2–H5", "group": "H, which leaves", "length_ang": 1.486, "bond_order": 0.86, "charge": -0.21}, {"atoms": "Si2–O1", "group": "OH", "length_ang": 1.749, "bond_order": 0.58, "charge": -0.96, "hydrogen_bonds_accepted": 0, "angle_from_the_leaving_atom": 97}, {"atoms": "Si2–O3", "group": "OH", "length_ang": 1.717, "bond_order": 0.64, "charge": -0.83, "hydrogen_bonds_accepted": 2, "angle_from_the_leaving_atom": 119}, {"atoms": "Si2–Si4", "group": "SiH₃", "length_ang": 2.357, "bond_order": 0.92, "charge": 0.29, "angle_from_the_leaving_atom": 122}, {"atoms": "Si2–O6", "group": "OH", "length_ang": 1.997, "bond_order": 0.36, "charge": -0.78, "hydrogen_bonds_accepted": 2, "angle_from_the_leaving_atom": 85}], "other_changing_bonds": [{"atoms": "O6–H27", "length_ang": 1.327, "bond_order": 0.33}, {"atoms": "O13–H27", "length_ang": 1.125, "bond_order": 0.51}]}, {"point": "intermediate 1", "what": "an adduct", "molecules": "Si₂H₇O₃⁻ + H₃PO₄ + H₃O⁺ + 2 H₂O", "free_energy_at_25_C_kJ_per_mol": {"ωB97M-V": 86.0, "PBE0-D3(BJ)": 78.5, "r²SCAN-D4": 73.3, "LC-ωPBE-D3(BJ)": 83.4, "ωB97M-V in C-PCM": 92.3}, "energy_without_thermal_terms_by_ωB97M-V_kJ_per_mol": 22.1, "centre": "Si2", "centre's_charge": 1.21, "centre's_neighbours": [{"atoms": "Si2–H5", "group": "H, which leaves", "length_ang": 1.487, "bond_order": 0.86, "charge": -0.22}, {"atoms": "Si2–O1", "group": "OH", "length_ang": 1.748, "bond_order": 0.62, "charge": -0.96, "hydrogen_bonds_accepted": 0, "angle_from_the_leaving_atom": 96}, {"atoms": "Si2–O3", "group": "OH", "length_ang": 1.729, "bond_order": 0.62, "charge": -0.83, "hydrogen_bonds_accepted": 2, "angle_from_the_leaving_atom": 115}, {"atoms": "Si2–Si4", "group": "SiH₃", "length_ang": 2.355, "bond_order": 0.92, "charge": 0.3, "angle_from_the_leaving_atom": 125}, {"atoms": "Si2–O6", "group": "OH", "length_ang": 1.972, "bond_order": 0.37, "charge": -0.8, "hydrogen_bonds_accepted": 2, "angle_from_the_leaving_atom": 86}], "imaginary_modes_counted_as_real_per_cm": ["56i"]}, {"point": "saddle 2", "what": "Between the two ends of its descents, Si2–H5 breaks and H23 moves from O9 to H5.", "unstable_mode_per_cm": "740i", "that_mode_mostly_changes": ["H5–H23", "O9–H23"], "free_energy_at_25_C_kJ_per_mol": {"ωB97M-V": 94.5, "PBE0-D3(BJ)": 76.8, "r²SCAN-D4": 65.4, "LC-ωPBE-D3(BJ)": 91.2, "ωB97M-V in C-PCM": 90.8}, "energy_without_thermal_terms_by_ωB97M-V_kJ_per_mol": 51.8, "centre": "Si2", "centre's_charge": 1.39, "centre's_neighbours": [{"atoms": "Si2–H5", "group": "H, which leaves", "length_ang": 1.677, "bond_order": 0.43, "charge": -0.3}, {"atoms": "Si2–O1", "group": "OH", "length_ang": 1.696, "bond_order": 0.67, "charge": -0.87, "hydrogen_bonds_accepted": 1, "angle_from_the_leaving_atom": 84}, {"atoms": "Si2–O3", "group": "OH", "length_ang": 1.727, "bond_order": 0.61, "charge": -0.95, "hydrogen_bonds_accepted": 0, "angle_from_the_leaving_atom": 177}, {"atoms": "Si2–Si4", "group": "SiH₃", "length_ang": 2.35, "bond_order": 0.89, "charge": 0.29, "angle_from_the_leaving_atom": 80}, {"atoms": "Si2–O6", "group": "OH", "length_ang": 1.707, "bond_order": 0.64, "charge": -0.84, "hydrogen_bonds_accepted": 1, "angle_from_the_leaving_atom": 85}], "other_changing_bonds": [{"atoms": "H5–H23", "length_ang": 1.071, "bond_order": 0.29}, {"atoms": "O9–H23", "length_ang": 1.144, "bond_order": 0.5}], "other_imaginary_modes_counted_as_real_per_cm": ["10i"]}, {"point": "the products' complex", "molecules": "Si₂H₆O₃ + H₃PO₄ + H₂ + 3 H₂O", "free_energy_at_25_C_kJ_per_mol": {"ωB97M-V": -68.6, "PBE0-D3(BJ)": -67.6, "r²SCAN-D4": -79.2, "LC-ωPBE-D3(BJ)": -67.1, "ωB97M-V in C-PCM": -76.4}, "energy_without_thermal_terms_by_ωB97M-V_kJ_per_mol": -100.8, "centre": "Si2", "centre's_charge": 1.53, "centre's_neighbours": [{"atoms": "Si2–H5", "group": "H₂, which leaves", "length_ang": 4.909, "bond_order": 0, "charge": 0.0}, {"atoms": "Si2–O1", "group": "OH", "length_ang": 1.662, "bond_order": 0.7, "charge": -0.88, "hydrogen_bonds_accepted": 1}, {"atoms": "Si2–O3", "group": "OH", "length_ang": 1.67, "bond_order": 0.69, "charge": -0.87, "hydrogen_bonds_accepted": 1}, {"atoms": "Si2–Si4", "group": "SiH₃", "length_ang": 2.34, "bond_order": 0.92, "charge": 0.33}, {"atoms": "Si2–O6", "group": "OH", "length_ang": 1.623, "bond_order": 0.82, "charge": -0.92, "hydrogen_bonds_accepted": 0}]}], "barrier": {"at_25_C_kJ_per_mol": {"ωB97M-V": 94.5, "PBE0-D3(BJ)": 78.5, "r²SCAN-D4": 73.3, "LC-ωPBE-D3(BJ)": 91.2, "ωB97M-V in C-PCM": 92.3}, "range_over_the_methods_kJ_per_mol": 21.2, "that_range_as_percent_of_ωB97M-V's_barrier": 22, "by_ωB97M-V_it_runs": "from the separate reactants to saddle 2", "its_parts_by_ωB97M-V_kJ_per_mol": {"energy_in_a_vacuum": -19.0, "the_continuum": 70.8, "zero_point_energy": -9.7, "thermal_enthalpy": -2.6, "minus_T_times_entropy": 55.1}, "the_same_rise_by_the_structures'_B3LYP-D4_kJ_per_mol": 97.6}, "rates": [{"celsius": 25, "barrier_by_ωB97M-V_kJ_per_mol": 94.5, "log10_of_the_rate_per_second_with_1_mol_per_L_of_etchant": {"ωB97M-V": -3.8, "PBE0-D3(BJ)": -1.0, "r²SCAN-D4": 0.0, "LC-ωPBE-D3(BJ)": -3.2, "ωB97M-V in C-PCM": -3.4}, "log10_of_the_dilute_rate_constant_from_the_separate_reactants_by_ωB97M-V_L_per_mol_s": -3.8}, {"celsius": 80, "barrier_by_ωB97M-V_kJ_per_mol": 105.1, "log10_of_the_rate_per_second_with_1_mol_per_L_of_etchant": {"ωB97M-V": -2.7, "PBE0-D3(BJ)": -0.4, "r²SCAN-D4": 0.4, "LC-ωPBE-D3(BJ)": -2.2, "ωB97M-V in C-PCM": -2.4}}, {"celsius": 160, "barrier_by_ωB97M-V_kJ_per_mol": 120.7, "log10_of_the_rate_per_second_with_1_mol_per_L_of_etchant": {"ωB97M-V": -1.6, "PBE0-D3(BJ)": 0.2, "r²SCAN-D4": 0.8, "LC-ωPBE-D3(BJ)": -1.2, "ωB97M-V in C-PCM": -1.5}}], "net_reaction": {"about": "That bond's reaction with the neutral reagent, between separate molecules in the continuum with no explicit water, each at 1 mol/L but for water, which is pure. Against eight measured equilibria, ωB97M-V's net reactions are 28 kJ/mol (109%) too favourable for the four in which HF replaces a borate's OH, and 6 (47%) off on average for the rest.", "smiles": "O + O[SiH](O)[SiH3] >> O[Si](O)(O)[SiH3] + [H][H]", "free_energy_at_25_C_kJ_per_mol": {"ωB97M-V": -91.1, "PBE0-D3(BJ)": -84.4, "r²SCAN-D4": -98.3, "LC-ωPBE-D3(BJ)": -86.8, "CCSD(T)": -89.6, "ωB97M-V in C-PCM": -98.5}, "energy_without_thermal_terms_by_ωB97M-V_kJ_per_mol": -79.8}, "other_saddles_or_held_points": {"about": "These are the structures' own B3LYP-D4 energies, with no thermal terms, above the reactants' complex. None is on the paths above.", "list": [{"between": ["the reactants' complex", "an adduct"], "is_a_saddle": true, "energy_kJ_per_mol": 56.1, "changing_bonds_ang": ["Si–O 2.19"]}, {"between": ["the reactants' complex", "an adduct"], "is_a_saddle": true, "energy_kJ_per_mol": 60.7, "changing_bonds_ang": ["Si–O 2.21"]}, {"between": ["the reactants' complex", "the products' complex"], "is_a_saddle": true, "energy_kJ_per_mol": 125.6, "changing_bonds_ang": ["Si–H 1.77", "Si–O 1.90", "H–H 0.95", "O–H 1.04", "O–H 1.50", "O–H 1.33"]}]}, "starts_in_the_search": 8264, "series": ["Si–H, with OH or SiH₃ on the centre, in which what changes is the number of SiH₃ groups on the centre", "Si(SiH₃)–H, with H or OH on the centre, in which what changes is the number of OH groups on the centre", "Si(SiH₃)(OH)₂–H with each etchant"], "structures_ang": {"the separate cluster": ["O -0.580 -1.739 -0.447", "Si -0.658 -0.163 0.062", "O -0.784 -0.036 1.710", "Si 1.394 0.815 -0.506", "H -1.400 -2.255 -0.507", "H -1.851 0.473 -0.554", "H -1.647 -0.178 2.130", "H 1.439 2.221 -0.027", "H 2.509 0.057 0.121", "H 1.578 0.806 -1.981"], "the reactants' complex": ["O -0.313 1.098 -2.021", "Si -0.365 2.270 -0.848", "O -0.970 1.603 0.549", "Si 1.784 3.146 -0.454", "H -1.331 3.271 -1.356", "O 0.807 1.283 2.448", "O 0.218 -1.280 -0.863", "P -1.082 -1.869 -0.405", "O -0.959 -3.225 0.352", "O -2.054 -2.239 -1.573", "O -1.841 -0.885 0.566", "O 0.778 -3.176 2.244", "O 1.919 -0.896 1.242", "O -2.507 -0.204 -3.103", "H 0.038 0.221 -1.714", "H 0.429 1.009 3.297", "H 1.775 4.135 0.656", "H 2.275 3.823 -1.685", "H 2.727 2.049 -0.114", "H -1.545 0.078 0.536", "H 1.270 0.483 2.092", "H -0.271 -3.243 1.117", "H -0.335 1.518 1.329", "H -2.281 -1.457 -2.193", "H 1.325 -2.395 1.977", "H 1.380 -3.936 2.218", "H 2.853 -0.855 0.985", "H 1.405 -0.975 0.400", "H -1.792 0.403 -2.794", "H -3.338 0.245 -2.884"], "saddle 1": ["O 0.042 -3.271 -1.306", "Si 0.829 -1.744 -0.980", "O -0.678 -0.933 -1.130", "Si 1.535 -2.288 1.202", "H 1.751 -1.770 -2.144", "O 1.523 0.105 -0.678", "O -1.731 0.847 0.506", "P -0.767 2.009 0.963", "O 0.580 1.325 1.408", "O -1.403 2.606 2.250", "O -0.571 3.055 -0.083", "O -1.865 0.994 4.212", "O 0.821 1.980 -2.086", "O -1.025 0.677 -3.392", "H 0.647 -4.020 -1.411", "H -1.318 0.177 -0.126", "H 1.938 -3.718 1.317", "H 0.389 -2.089 2.138", "H 2.664 -1.465 1.720", "H 2.493 0.093 -0.653", "H -1.149 0.343 4.295", "H -1.395 -1.579 -1.241", "H 1.038 0.831 0.639", "H -1.586 1.956 3.016", "H -2.664 0.465 4.054", "H 0.298 2.510 -1.411", "H 1.188 1.098 -1.492", "H 0.134 1.586 -2.713", "H -0.983 0.002 -2.677", "H -0.737 0.219 -4.197"], "intermediate 1": ["O 0.297 -3.372 -1.248", "Si 0.906 -1.764 -0.937", "O -0.645 -1.007 -1.032", "Si 1.717 -2.331 1.199", "H 1.733 -1.676 -2.170", "O 1.537 0.065 -0.560", "O -1.739 0.829 0.497", "P -0.795 2.012 0.940", "O 0.548 1.357 1.426", "O -1.465 2.647 2.192", "O -0.592 3.032 -0.133", "O -2.000 1.092 4.180", "O 0.795 1.926 -2.066", "O -1.024 0.575 -3.294", "H 0.045 -3.543 -2.168", "H -1.303 0.135 -0.096", "H 1.717 -3.791 1.497", "H 0.888 -1.670 2.249", "H 3.112 -1.842 1.396", "H 2.507 0.083 -0.537", "H -1.276 0.463 4.332", "H -1.341 -1.682 -1.092", "H 1.016 0.814 0.683", "H -1.674 2.018 2.969", "H -2.776 0.537 3.996", "H 0.265 2.472 -1.397", "H 1.173 1.119 -1.480", "H 0.101 1.486 -2.671", "H -0.984 -0.098 -2.576", "H -0.742 0.113 -4.100"], "saddle 2": ["O 1.489 0.488 2.395", "Si 0.183 1.366 1.762", "O 0.679 2.930 2.301", "Si -1.931 1.191 2.772", "H -0.299 -0.121 1.156", "O 0.333 1.823 0.125", "O 1.115 0.410 -1.833", "P 0.948 -1.127 -1.662", "O -0.190 -1.397 -0.650", "O 2.274 -1.781 -1.214", "O 0.646 -1.760 -3.029", "O -2.801 -0.975 -1.765", "O -1.515 -1.162 -4.127", "O 2.997 -1.372 1.153", "H 2.097 1.032 2.920", "H -3.412 -1.703 -1.572", "H -2.015 -0.104 3.506", "H -2.345 2.270 3.717", "H -2.954 1.135 1.687", "H 0.799 1.002 -1.046", "H -1.487 -0.291 -4.555", "H 0.487 3.136 3.227", "H -0.228 -0.736 0.283", "H 2.427 -0.686 1.597", "H -1.991 -1.179 -1.255", "H -2.109 -1.057 -3.334", "H -0.250 -1.480 -3.520", "H 0.565 2.758 0.000", "H 3.901 -1.020 1.187", "H 2.585 -1.593 -0.226"], "the products' complex": ["O 0.661 2.385 -1.581", "Si 1.636 1.348 -0.722", "O 1.299 1.513 0.905", "Si 3.902 1.703 -1.188", "H -1.438 -0.778 -3.905", "O 1.183 -0.159 -1.120", "O -2.777 0.652 0.331", "P -1.804 -0.339 1.041", "O -2.757 -1.159 1.957", "O -0.890 0.471 2.045", "O -0.978 -1.143 0.084", "O -2.002 1.689 -1.871", "O 0.359 -3.216 1.353", "O -1.613 -3.066 3.209", "H 0.794 3.344 -1.509", "H 1.506 2.351 1.349", "H 4.737 0.779 -0.379", "H 4.264 3.105 -0.853", "H 4.166 1.467 -2.631", "H 0.367 -0.553 -0.705", "H -0.952 -0.843 -3.321", "H -2.448 1.062 -0.556", "H -2.312 -1.913 2.504", "H -0.062 0.863 1.643", "H -2.001 1.004 -2.560", "H -1.060 1.972 -1.797", "H 0.345 -4.015 0.805", "H -0.057 -2.514 0.800", "H -0.833 -3.223 2.613", "H -1.240 -2.785 4.060"]}, "run_times": ["search by a learned potential (OrbMol-v2) plus a model of solvation (30 atoms): 991 s on 32 vCPUs (AMD EPYC).", "convergence of saddles, with the descents to their ends, by B3LYP-D4 in C-PCM water, in PySCF, 13 runs (30 atoms): 114 to 2,070 s each on 16 vCPUs (AMD EPYC, Intel Xeon).", "relaxation of the lowest candidates by B3LYP-D4 in C-PCM water, in PySCF, 4 runs (30 atoms): 98 to 1,058 s each on 16 vCPUs (AMD EPYC, Intel Xeon).", "vibrations by B3LYP-D4 in C-PCM water, in PySCF, 5 runs (30 atoms): 615 to 1,333 s each on 32 vCPUs (AMD EPYC, Intel Xeon).", "def2-TZVPD single points in PySCF, in four functionals in SMD water, and in ωB97M-V also in C-PCM and a vacuum, 8 runs (30 atoms): 660 to 857 s each on 8 vCPUs (AMD EPYC, Intel Xeon).", "search by a learned potential (OrbMol-v2) plus a model of solvation, 3 runs (2 to 10 atoms): 10 to 215 s each on 4 vCPUs (AMD EPYC).", "relaxation of the lowest candidates by B3LYP-D4 in C-PCM water, in PySCF, 4 runs (2 to 11 atoms): 12 to 112 s each on 4 vCPUs (AMD EPYC).", "vibrations by B3LYP-D4 in C-PCM water, in PySCF, 4 runs (2 to 11 atoms): 4 to 167 s each on 4 vCPUs (AMD EPYC).", "search by a learned potential (OrbMol-v2) plus a model of solvation, 2 runs (11 to 20 atoms): 36 to 636 s each on 16 vCPUs (AMD EPYC, Intel Xeon).", "relaxation of the lowest candidates by B3LYP-D4 in C-PCM water, in PySCF (20 atoms): 182 s on 8 vCPUs (AMD EPYC).", "vibrations by B3LYP-D4 in C-PCM water, in PySCF (20 atoms): 343 s on 16 vCPUs (AMD EPYC).", "def2-TZVPD single points in PySCF, in four functionals in SMD water, and in ωB97M-V also in C-PCM and a vacuum, 5 runs (2 to 20 atoms): 5 to 464 s each on 4 vCPUs (AMD EPYC, Intel Xeon)."]}